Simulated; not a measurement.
{"reaction": "Mo(NMe2)4 + NH3 → Mo(NH2)(NMe2)3 + HNMe2", "what": "Exchange of NMe2 in tetrakis(dimethylamido)molybdenum with NH3, in the gas", "ligands": {"NMe2": "dimethylamido", "NH2": "amido"}, "about": "Each species is calculated as one uncharged molecule in vacuum, in its lowest form found, whatever its form in a real solid, liquid or vapour. Molecules are chosen to fill series, and some have never been made.", "series": ["Exchange of NMe2 in M(NMe2)4 with NH3, in the gas", "Exchange of X in MoX4 with NH3, in the gas", "Exchange of NMe2 in Mo(NMe2)4 with a co-reactant, in the gas"], "method": {"program": "The DFT code, in Gaussian basis sets, with all electrons and scalar relativity (X2C).", "structures": "Shapes, conformers and spins were searched with the learned potential OrbMol-v2. The lowest few of each spin were then relaxed in PBE0-D3(BJ), which also gave the harmonic vibrations. That used x2c-TZVPPall on C and H, and the energies' basis on other atoms.", "energies": "Single points on those structures, each with a search for lower electronic states, in x2c-TZVPPall (quadruple zeta from K on) with added diffuse functions, and with no counterpoise correction. Open shells are unrestricted, and so is a singlet where that lowers it. Each species has the spin that is lowest in ωB97M-V, which is the main method. ωB97M(2) is a double hybrid. Its second-order term can fail badly for a partly filled d shell, above all in the first row.", "CCSD(T)": "On restricted Hartree–Fock orbitals, in x2c-TZVPPall, plus MP2's change on going to x2c-QZVPPall with added diffuse functions. Hf to Hg instead have cc-pwCVTZ-PP and cc-pwCVQZ-PP, with core potentials. The valence is correlated, with any shells just under it, and the rest is frozen. It isn't extrapolated to a complete basis.", "thermal_terms": "An ideal gas at 1 bar, of rigid rotors with PBE0-D3(BJ)'s unscaled harmonic vibrations. The entropy of modes under about 100 cm⁻¹ is damped by Grimme's formula. Only one conformer counts, so entropies and free energies of floppy molecules are rough. All the methods share these terms, and the spin–orbit shift.", "charges_and_bond_orders": "Intrinsic charges and spin populations come from the DFT code's own form of intrinsic atomic orbitals, and bond orders are Wiberg–Mayer indices in similar orbitals.", "spin_orbit_coupling": "Its shift is that of self-consistent two-component PBE0, in a triple-zeta basis with spin–orbit core potentials on heavy atoms. A light degenerate radical has its first-order lowering instead, and a free F, Cl or Br atom has its hydride's shift plus that lowering (an atom's from the DFT code's built-in PBE atom)."}, "check_against_measurements": "This reaction counts as unchecked, as the check had too few cases like it. On 30 measured exchange enthalpies (nearly all the mean, per ligand, of replacing all of a centre's halides, methyls or hydrides with HF or water), ωB97M-V is off by a mean of 5 kJ/mol (11%), and passes the marks that were set beforehand.", "check_of_the_search": "Of 139 random reactions that were searched again, with 2.5 times the effort and other random starts, 0 of 263 species and 2 of 32 saddles came out over 4 kJ/mol lower. The largest fall in a barrier was 41 kJ/mol (13%). The reaction enthalpies moved by a mean of 0.1 kJ/mol (0.04%). That leaves out 1 whose repeat hadn't ended.", "products_less_reactants": {"enthalpy_at_298_K_kJ_per_mol": {"ωB97M-V": 19.6, "PBE0-D3(BJ)": 22.3, "r²SCAN-D4": 23.6, "ωB97M(2)": 24.4, "CCSD(T)": 25.8}, "agreement": "The 5 values agree on its sign. They span 6 kJ/mol, or 32% of ωB97M-V's.", "its_parts_kJ_per_mol": {"ωB97M-V electronic energy": 17.6, "spin–orbit shift": 0.0, "PBE0-D3(BJ) zero-point energy": 6.0, "heating to 298 K": -4.0}, "PBE0-D3(BJ)_entropy_at_298_K_J_per_mol_K": 35, "ωB97M-V_Gibbs_energy_at_1_bar_kJ_per_mol": {"298 K": 9, "500 K": 0, "700 K": -8}, "D3(BJ)_dispersion's_part_of_PBE0's_value_kJ_per_mol": 12.3}, "barrier": {"path": "One step, in the reactant's spin, in which one molecule of the co-reactant binds to the centre, and passes a hydrogen to the leaving ligand's donor atom. No other mechanism was searched, and one may be faster. Any complex of the two reactants isn't calculated here. Where a Lewis acid meets a base such as NH3 or H2O, the barrier from their complex can be higher by 100 kJ/mol or more.", "search": "It's the lowest found in 40 tries with the learned potential OrbMol-v2, refined in PBE0-D3(BJ). Only the potential's own saddle, which lies close by, was followed downhill to both sides.", "check_against_measurements": "This kind of step is unchecked, as the check had no such case. A check on 9 measured activation energies (of β-hydride elimination from alkyls of B, Al and Ga, and of the decay of SiH4, Si2H6 and GeH4) missed its marks, as only 5 gave a saddle in PBE0. With ωB97M-V added for such saddles, 9 of the same cases give one, and ωB97M-V is off by a mean of 10 kJ/mol (6.3%), and most on Si2H6, whose saddle lies under its products. Its changes between like molecules are 83% off, and too few are clear for a verdict.", "from_the_separate_reactants_to_the_saddle_without_tunnelling": {"enthalpy_at_298_K_kJ_per_mol": {"ωB97M-V": 51.8, "PBE0-D3(BJ)": 50.5, "r²SCAN-D4": 48.4, "ωB97M(2)": 47.8, "CCSD(T)": 44.8}, "agreement": "The 5 values agree on its sign. They span 7 kJ/mol, or 14% of ωB97M-V's.", "its_parts_kJ_per_mol": {"ωB97M-V electronic energy": 56.6, "spin–orbit shift": 0.0, "PBE0-D3(BJ) zero-point energy": 1.9, "heating to 298 K": -6.6}, "PBE0-D3(BJ)_entropy_at_298_K_J_per_mol_K": -162, "ωB97M-V_Gibbs_energy_at_1_bar_kJ_per_mol": {"298 K": 100, "500 K": 132, "700 K": 163}, "D3(BJ)_dispersion's_part_of_PBE0's_value_kJ_per_mol": -20.0}, "saddle_in_PBE0-D3(BJ)": {"imaginary_wavenumber_cm⁻¹": 1034, "breaking": [{"bond": "N–H", "length_Å": 1.363, "order": 0.38}, {"bond": "Mo–N", "length_Å": 2.164, "order": 0.52}], "forming": [{"bond": "N–H", "length_Å": 1.208, "order": 0.47}, {"bond": "Mo–N", "length_Å": 2.236, "order": 0.41}], "moving_hydrogen's_intrinsic_charge_e": 0.3, "centre's_intrinsic_charge_e": 1.16, "atoms_Å": "Mo 0.000 0.000 0.000; C -0.113 2.568 1.717; N 0.453 1.774 0.651; C 1.747 2.316 0.277; H -0.027 3.635 1.472; H 0.398 2.414 2.677; H -1.172 2.356 1.851; H 2.211 1.710 -0.502; H 2.434 2.352 1.134; H 1.650 3.342 -0.105; C 0.838 -2.245 1.953; N 1.079 -1.401 0.806; C 2.488 -1.445 0.458; H -0.223 -2.437 2.090; H 1.239 -1.819 2.884; H 1.325 -3.218 1.807; H 2.794 -2.462 0.176; H 2.701 -0.785 -0.383; H 3.123 -1.138 1.301; C 0.553 1.189 -2.712; N 0.647 0.038 -1.843; C 1.010 -1.140 -2.598; H -0.162 1.032 -3.533; H 0.241 2.068 -2.148; H 1.525 1.407 -3.176; H 0.305 -1.342 -3.417; H 1.042 -2.015 -1.949; H 2.002 -1.018 -3.057; C -2.685 0.638 -1.392; N -2.008 -0.426 -0.684; C -2.222 -1.726 -1.280; H -2.538 1.583 -0.864; H -3.764 0.445 -1.454; H -2.307 0.756 -2.413; H -1.739 -2.494 -0.671; H -1.809 -1.786 -2.293; H -3.292 -1.961 -1.339; N -1.450 -0.204 1.690; H -2.121 -0.391 0.518; H -1.735 0.592 2.243; H -1.425 -0.994 2.318"}}, "rates": {"method": "Transition-state theory for this one path, with no tunnelling or recrossing, for a free precursor molecule in 100 Pa of the co-reactant. It's capped where the step or its reverse would outrun the collisions of hard spheres 5 Å across. Where the two bind by over about 90 kJ/mol, most of the precursor can be held as their complex, and reacts more slowly than this. It's the forward rate alone, in the high-pressure limit, so a small molecule at a reactor's pressure can be far slower, and a surface far faster. The rates aren't checked against measurements, and an error of 10 kJ/mol changes one 8-fold at 300 °C. The methods share their entropies, whose error can be tenfold too, and isn't in the spread.", "200 °C": {"log10_of_the_rate_per_s": {"ωB97M-V": -4.1, "PBE0-D3(BJ)": -4.0, "r²SCAN-D4": -3.7, "ωB97M(2)": -3.7, "CCSD(T)": -3.3}, "spread_across_methods_in_powers_of_ten": 0.8, "in_ωB97M-V": {"set_by": "the saddle", "ΔH_kJ_per_mol": 52, "log10_of_the_prefactor_of_exp(−ΔH/RT)_per_s": 1.7}}, "300 °C": {"log10_of_the_rate_per_s": {"ωB97M-V": -3.0, "PBE0-D3(BJ)": -2.9, "r²SCAN-D4": -2.7, "ωB97M(2)": -2.6, "CCSD(T)": -2.3}, "spread_across_methods_in_powers_of_ten": 0.6, "in_ωB97M-V": {"set_by": "the saddle", "ΔH_kJ_per_mol": 53, "log10_of_the_prefactor_of_exp(−ΔH/RT)_per_s": 1.8}}, "400 °C": {"log10_of_the_rate_per_s": {"ωB97M-V": -2.2, "PBE0-D3(BJ)": -2.1, "r²SCAN-D4": -1.9, "ωB97M(2)": -1.8, "CCSD(T)": -1.6}, "spread_across_methods_in_powers_of_ten": 0.6, "in_ωB97M-V": {"set_by": "the saddle", "ΔH_kJ_per_mol": 54, "log10_of_the_prefactor_of_exp(−ΔH/RT)_per_s": 2.0}}}, "species": [{"species": "Mo(NMe2)4", "name": "tetrakis(dimethylamido)molybdenum", "formula": "C8H24MoN4", "spin": "singlet", "spins_tried": ["singlet", "triplet"], "starts_relaxed": {"by the learned potential": 66, "by DFT, until clearly higher": 3}, "in_PBE0-D3(BJ)": {"bonds_to_the_centre": [{"ligand": "NMe2", "count": 4, "distances_Å": {"Mo–N": 1.934}, "bond_order": 0.99, "relaxed_force_constant_N_per_m": 339, "ligand's_intrinsic_charge_e": -0.28}], "angles_degrees": {"N–Mo–N": [109, 110]}, "centre's_charge_e": {"intrinsic": 1.11, "Bader": 1.9}, "dipole_moment_D": 0.0, "highest_filled_level_eV": -3.98, "orbital_gap_eV": 3.64, "zero_point_energy_kJ_per_mol": 857.1, "entropy_at_298_K_J_per_mol_K": 585, "strongest_harmonic_infrared_bands_[cm⁻¹,km/mol]": [[973, 242], [984, 165], [2972, 979], [3010, 352], [3109, 153]], "atoms_Å": "Mo 0.000 0.000 0.000; C -0.675 2.126 1.977; N 0.197 1.696 0.908; C 1.407 2.483 0.855; H -1.002 3.164 1.826; H -0.179 2.082 2.957; H -1.565 1.496 2.016; H 2.061 2.119 0.060; H 1.965 2.449 1.802; H 1.183 3.540 0.649; C 0.157 -1.987 2.215; N 0.817 -1.376 1.085; C 2.239 -1.632 1.092; H -0.909 -1.752 2.205; H 0.575 -1.644 3.173; H 0.261 -3.081 2.190; H 2.447 -2.708 1.011; H 2.717 -1.133 0.247; H 2.718 -1.278 2.016; C 0.807 1.239 -2.587; N 0.858 0.075 -1.731; C 1.284 -1.101 -2.453; H 0.139 1.090 -3.448; H 0.452 2.106 -2.027; H 1.802 1.479 -2.986; H 0.631 -1.320 -3.311; H 1.284 -1.971 -1.794; H 2.303 -0.977 -2.846; C -2.850 0.606 -0.617; N -1.874 -0.397 -0.261; C -2.374 -1.734 -0.484; H -2.437 1.605 -0.468; H -3.752 0.518 0.005; H -3.170 0.519 -1.665; H -1.608 -2.472 -0.237; H -2.679 -1.893 -1.529; H -3.252 -1.938 0.144"}}, {"species": "NH3", "name": "ammonia", "formula": "H3N", "smiles": "N", "spin": "singlet"}, {"species": "Mo(NH2)(NMe2)3", "name": "amidotris(dimethylamido)molybdenum", "formula": "C6H20MoN4", "spin": "singlet", "spins_tried": ["singlet", "triplet"], "starts_relaxed": {"by the learned potential": 66, "by DFT, until clearly higher": 4}, "in_PBE0-D3(BJ)": {"bonds_to_the_centre": [{"ligand": "NH2", "count": 1, "distances_Å": {"Mo–N": 1.944}, "bond_order": 1.01, "relaxed_force_constant_N_per_m": 323, "ligand's_intrinsic_charge_e": -0.34}, {"ligand": "NMe2", "count": 3, "distances_Å": {"Mo–N": 1.929}, "bond_order": 1.0, "relaxed_force_constant_N_per_m": 344, "ligand's_intrinsic_charge_e": -0.27}], "angles_degrees": {"N–Mo–N": [109, 110]}, "centre's_charge_e": {"intrinsic": 1.14, "Bader": 1.92}, "dipole_moment_D": 0.22, "highest_filled_level_eV": -4.02, "orbital_gap_eV": 3.67, "zero_point_energy_kJ_per_mol": 710.6, "entropy_at_298_K_J_per_mol_K": 542, "strongest_harmonic_infrared_bands_[cm⁻¹,km/mol]": [[532, 125], [977, 268], [2974, 649], [3014, 257], [3114, 104]], "atoms_Å": "Mo 0.000 0.000 0.000; N -1.400 -1.296 -0.376; H -2.383 -1.058 -0.445; H -1.242 -2.168 -0.867; C 1.565 -2.039 1.484; N 1.600 -0.903 0.590; C 2.924 -0.331 0.502; H 2.215 -2.846 1.119; H 1.907 -1.778 2.495; H 0.550 -2.433 1.555; H 3.640 -1.056 0.091; H 3.305 -0.022 1.486; H 2.917 0.543 -0.150; C 1.250 0.518 -2.647; N 0.394 1.011 -1.591; C -0.405 2.131 -2.035; H 0.674 0.206 -3.530; H 1.957 1.292 -2.976; H 1.828 -0.339 -2.297; H 0.232 2.974 -2.339; H -1.033 1.870 -2.898; H -1.056 2.474 -1.230; C -1.316 0.765 2.547; N -0.569 1.209 1.391; C -0.011 2.527 1.588; H -2.172 1.426 2.740; H -0.699 0.757 3.458; H -1.701 -0.242 2.383; H -0.804 3.273 1.735; H 0.642 2.570 2.472; H 0.575 2.826 0.717"}}, {"species": "HNMe2", "name": "dimethylamine", "formula": "C2H7N", "smiles": "CNC", "spin": "singlet"}], "run_times": ["search over shapes, conformers and spins, with the learned potential OrbMol-v2, 4 runs (4 to 37 atoms): 11 to 682 s each on 4 vCPUs (AMD EPYC).", "PBE0-D3(BJ) relaxations and vibrations, in the DFT code, 2 runs (31 to 37 atoms): 632 to 784 s each on 16 vCPUs (AMD EPYC).", "single points in four functionals, with PBE0's charges and bond orders, in the DFT code, 3 runs (31 to 41 atoms): 605 to 964 s each on 16 vCPUs (AMD EPYC).", "PBE0-D3(BJ) relaxations and vibrations, in the DFT code, 2 runs (4 to 10 atoms): 7 to 17 s each on 4 vCPUs (AMD EPYC).", "single points in four functionals, with PBE0's charges and bond orders, in the DFT code, 2 runs (4 to 10 atoms): 15 to 28 s each on 4 vCPUs (AMD EPYC).", "PBE0 single points without and with spin–orbit coupling, in the DFT code, 2 runs (37 to 41 atoms): 47 to 61 s each on 16 vCPUs (AMD EPYC).", "CCSD(T) in a triple-zeta basis, and MP2 in a quadruple-zeta one, in the DFT code (37 atoms): 135 s on one H100.", "PBE0 single points without and with spin–orbit coupling, in the DFT code, 2 runs (4 to 10 atoms): 3 to 4 s each on 4 vCPUs (AMD EPYC).", "CCSD(T) in a triple-zeta basis, and MP2 in a quadruple-zeta one, in the DFT code (4 atoms): 3 s on 4 vCPUs (AMD EPYC).", "PBE0 single points without and with spin–orbit coupling, in the DFT code (31 atoms): 68 s on 8 vCPUs (AMD EPYC).", "CCSD(T) in a triple-zeta basis, and MP2 in a quadruple-zeta one, in the DFT code, 2 runs (31 to 41 atoms): 84 to 170 s each on one H200.", "CCSD(T) in a triple-zeta basis, and MP2 in a quadruple-zeta one, in the DFT code (10 atoms): 11 s on 8 vCPUs (AMD EPYC).", "search for the saddle point, with the learned potential OrbMol-v2 (41 atoms): 1,449 s on 4 vCPUs (AMD EPYC).", "PBE0-D3(BJ) saddle search and vibrations, in the DFT code (41 atoms): 990 s on 16 vCPUs (AMD EPYC)."]}